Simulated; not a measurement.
{"formula": "BeI2", "space_group": "I4_1/acd", "property": "relaxed structure and ground state", "method": {"name": "AM05", "program": "VASP 6.6.1", "in_general": "The crystal is relaxed with density functional theory in VASP, a plane-wave PAW code, using AM05, a GGA functional, with spin. DFT starts from a learned potential's guess (PET-MAD or PET-OMat) where that lies near the starting structure, and from the starting structure too where the guess goes far. A few collinear magnetic orders are tried wherever a moment survives, and the relaxation keeps the starting symmetry unless such an order lowers it. All this is at 0 K, for perfectly ordered crystals, without zero-point energy, spin–orbit coupling, a Hubbard U or long-range dispersion forces. VASP gives the energies, forces and stresses, and our own optimiser moves the atoms and the cell, with the stress corrected for the finite cutoff.", "caveats": ["Spin–orbit coupling, which is left out, may narrow this gap. In our tests on 207 iodides, pooled over methods from PBE and r²SCAN to hybrids and G₀W₀, it took 0.2 eV off the gap in the median, and up to 0.5."]}, "values": {"volume_Å3_per_atom": 39.39, "density_g_per_cm3": 3.69, "formation_energy_eV_per_atom": -0.54, "band_gap_eV": 4.23, "least_direct_gap_eV": 4.23, "magnetic_order": "none"}, "structure": {"origin_choice": 2, "cell": {"a": 13.378, "c": 21.126}, "sites": [["Be", "32g", 0.0686, 0.1258, 0.3114], ["I", "16d", 0, 0.25, 0.0088], ["I", "16e", 0.1573, 0, 0.25], ["I", "32g", 0.0564, 0.0469, 0.8753]], "relaxed_in": "AM05", "starting_structure": "a measured one from the Crystallography Open Database", "before_relaxation": {"space_group": "I4_1/acd", "origin_choice": 2, "cell": {"a": 12.19, "c": 21.325}, "sites": [["Be", "32g", 0.094, 0.127, 0.3118], ["I", "16d", 0, 0.25, 0.0073], ["I", "16e", 0.2057, 0, 0.25], ["I", "32g", 0.0277, 0.0202, 0.8757]]}}, "measured": ["Measured at an unlisted temperature: a = 12.190 Å and c = 21.325 Å (Zhurnal Neorganicheskoi Khimii 45, 1619, 2000; COD 1526855). The relaxed volume is 19.3% larger. In the measured cell, the relaxed fractional coordinates put the farthest atom 0.59 Å from its measured place."], "notes_on_the_results": {"notes": ["Relaxed BeI₂: space group I4_1/acd, 48 atoms in the primitive cell, 39.39 Å³ per atom, 3.69 g/cm³", "Neighbours: Be has 4 I at 2.39 to 2.43 Å [BeI₄ tetrahedron, angles 101 to 113°]. I1 has 2 Be at 2.41 Å (104° apart). I2 has 2 Be at 2.43 Å (122° apart). I3 has 2 Be at 2.39 and 2.42 Å (104° apart). The shortest Be–Be distance is 3.80 Å.", "DFT ends in this structure from a learned potential's guess, which lay near the starting structure.", "Formation energy: −0.540 eV per atom, from hcp Be (space group P6_3/mmc) and solid I₂ (space group Cmce).", "Magnetism: no moments survive from a start with parallel spins.", "Band gap (AM05): 4.23 eV, direct, at Γ. Spin–orbit coupling, which is left out, may narrow this gap. In our tests on 207 iodides, pooled over methods from PBE and r²SCAN to hybrids and G₀W₀, it took 0.2 eV off the gap in the median, and up to 0.5."]}, "run_times": {"this_calculation": ["The learned potential PET-MAD, first guess at the structure, which DFT may not use (48 atoms): 15 s on 4 vCPUs (AMD EPYC).", "VASP, AM05 single point (48 atoms, 9 k-points, spin-polarised, light settings): 3.9 min on 32 vCPUs (Intel Xeon).", "The learned potential PET-OMat, finite-difference Hessian to precondition DFT's relaxation, 3 runs (48 atoms): 9 to 14 s each on 4 vCPUs (AMD EPYC), summing to 36 s.", "VASP, AM05 relaxation, 3 runs (48 atoms): from 9.2 min (4 k-points, 3 steps) to 21 min (9 k-points, 10 steps) on 32 vCPUs (AMD EPYC), summing to 50 min.", "VASP, AM05 single point with band energies (48 atoms, 2×2×2 k-mesh, bands at 28 k-points): 21 min on 32 vCPUs (AMD EPYC).", "Together these used 40 vCPU-hours."]}}